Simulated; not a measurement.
{"formula": "Fe2PaTiO6", "space_group": "P1", "property": "relaxed structure and formation energy", "method": {"name": "r²SCAN+U (U = 2.5 eV on Fe and 1.4 eV on Ti)", "program": "dft", "known_error": "On oxides and halides with a U in our tests, it missed measured formation enthalpies by 0.03 eV per atom and volumes by 1% on average."}, "notes": ["A learned potential took the relaxation's first steps, and DFT finished it. No distortion of lower symmetry was looked for, except any that an order of spins or orbitals brings, so the crystal may be unstable against one.", "The values with spin–orbit coupling rest on a further run, with no atom moved and the spins started along c. All the others leave it out. With Pa to Cm we haven't tested the coupling's effect on the formation energy against measurement, and it can differ much between functionals and between programs.", "The hull is built from a list of measured and predicted phases of these elements, in the same method. Most of those were relaxed by a learned potential and then loosely by DFT, which in a few left the potential's cell as it was.", "The energies of the metals with a U, and of O₂, F₂ and Cl₂, each have a shift that is fitted to measured formation enthalpies.", "A label such as Fe1 counts that element's sites, in the structure's order.", "The formation energy is relative to Fe's fitted energy, tetragonal Pa, Ti's fitted energy and O₂'s fitted energy.", "Our list of phases has no other structure of this formula, so none was compared.", "Few compounds of Pa have been made, so a missing competing phase is likelier than usual.", "Protactinium has no stable isotope, so this crystal is radioactive.", "In our tests on oxides, the gap in r²SCAN with a U missed measured ones by 0.5 eV on average, and was about as often too wide as too narrow.", "r²SCAN+U can choose the wrong magnetic order, or give one to a crystal that really has none."], "caution": "Some of these results are doubtful; see the notes after them.", "values": {"formation_energy_eV_per_atom": -2.709, "energy_above_hull_meV_per_atom": 115, "band_gap_eV": 1.01, "gap_is_direct": true, "least_direct_gap_eV": 1.01, "density_g_per_cm3": 6.67, "volume_Å3_per_atom": 12.11, "magnetic_order": "ferrimagnetic", "kind_of_order_is_decided_in_this_method": true, "net_moment_μB_per_formula_unit": 1.0, "formation_energy_with_spin_orbit_eV_per_atom": -2.72, "band_gap_with_spin_orbit_eV": 0.94, "dimensions_of_bonding": 3, "is_polar": true, "nearest_neighbours_Å": {"Ti–O": 1.96, "Fe–O": 1.99, "Pa–O": 2.13}, "neighbours": {"Fe1 and Fe2": "6 O at 1.99 to 2.33 Å [FeO₆ octahedron, uneven bonds, angles 74 to 108°]", "Pa": "6 O at 2.13 to 2.25 Å [PaO₆ octahedron, angles 81 to 102°]", "Ti": "6 O at 1.96 to 2.16 Å [TiO₆ octahedron, uneven bonds, angles 80 to 100°]", "O1, O2, O3 and O6": "1 Ti at 1.96 to 2.16 Å, 1 Pa at 2.17 to 2.25 Å and 2 Fe at 2.01 to 2.31 Å", "O4 and O5": "2 Fe (1 at 1.99 to 2.07 and 1 at 2.31 to 2.33 Å), 1 Ti at 2.09 to 2.11 Å and 1 Pa at 2.13 to 2.25 Å"}, "shortest_distances_of_other_pairs_Å": {"Fe–Ti": 2.97, "Fe–Pa": 2.98, "Fe–Fe": 3.87, "Pa–Ti": 3.89}, "lowest_mixture_of_other_formulas": [{"formula": "FeTiO3", "space_group": "P-1", "share_of_atoms": 0.5, "formation_energy_eV_per_atom": -2.592, "structure_is_from": "the Materials Project"}, {"formula": "Pa2O5", "space_group": "R-3m", "share_of_atoms": 0.35, "formation_energy_eV_per_atom": -3.954, "structure_is_from": "our own calculations"}, {"formula": "Fe3O4", "space_group": "Imma", "share_of_atoms": 0.087, "formation_energy_eV_per_atom": -1.65, "structure_is_from": "the Materials Project"}, {"formula": "Fe", "share_of_atoms": 0.062}], "energy_above_that_mixture_meV_per_atom": 115}, "structure": {"cell": {"a": 5.322, "b": 5.423, "c": 5.726, "alpha": 61.8, "beta": 90.29, "gamma": 60.83}, "sites": [["Fe", "1a", 0, 0, 0], ["Fe", "1a", 0.4961, 0.0158, 0.4967], ["Pa", "1a", 0.2893, 0.4339, 0.8775], ["Ti", "1a", 0.7887, 0.4319, 0.3824], ["O", "1a", 0.0897, 0.2377, 0.1835], ["O", "1a", 0.1736, 0.225, 0.6765], ["O", "1a", 0.4181, 0.5324, 0.1839], ["O", "1a", 0.5875, 0.5382, 0.6677], ["O", "1a", 0.7028, 0.9157, 0.1722], ["O", "1a", 0.8795, 0.9389, 0.6661]], "relaxed_in": "r²SCAN+U (U = 2.5 eV on Fe and 1.4 eV on Ti)", "before_relaxation": {"source": "a calculated one from the Alexandria database", "space_group": "P1", "cell": {"a": 5.403, "b": 5.42, "c": 5.755, "alpha": 61.93, "beta": 89.49, "gamma": 60.11}, "sites": [["Fe", "1a", 0, 0, 0], ["Fe", "1a", 0.4995, 0.012, 0.4995], ["Pa", "1a", 0.2948, 0.4222, 0.8847], ["Ti", "1a", 0.7958, 0.419, 0.3877], ["O", "1a", 0.0748, 0.2414, 0.1846], ["O", "1a", 0.181, 0.2249, 0.6742], ["O", "1a", 0.4273, 0.5205, 0.1869], ["O", "1a", 0.5944, 0.5247, 0.668], ["O", "1a", 0.7062, 0.8896, 0.1871], ["O", "1a", 0.8906, 0.9362, 0.6665]]}}, "notes_on_the_results": {"notes": ["Through its 6 O, Fe1 shares a face with 1 Ti, edges with 3 Pa, and corners with 6 Fe (Fe–O–Fe 125 to 134°) and 3 Ti. Through its 6 O, Fe2 shares a face with 1 Pa, edges with 3 Ti, and corners with 6 Fe (Fe–O–Fe 125 to 134°) and 3 Pa. Through its 6 O, Pa shares a face with 1 Fe, edges with 3 Fe, and corners with 3 Fe and 6 Ti. Through its 6 O, Ti shares a face with 1 Fe, edges with 3 Fe, and corners with 3 Fe and 6 Pa.", "The lowest calculated mixture of competing phases rests on the fitted energy of Fe, with which that metal's compounds are usually off by 0.1 eV for each of its atoms, and seldom by over 0.3. Alloys and other metal-rich compounds of Fe are left out in r²SCAN+U, and one of them might lower the mixture.", "Occupations of the d shells' natural orbitals, out of 1 for each spin, with U = 2.5 eV on Fe and 1.4 eV on Ti: Fe1, majority 0.99 × 5 and minority 0.96, 0.15, 0.08, 0.05, 0.04; Fe2, majority 1.00 × 2, 0.99 × 3 and minority 0.95, 0.13, 0.09, 0.04 × 2; Ti, majority 0.96, 0.24, 0.18, 0.11, 0.10 and minority 0.22, 0.18, 0.10 × 2, 0.07.", "The electrons with a U may settle in several states, and this is the lowest that a search found in this cell.", "The band gap is direct, at the zone-boundary point k = (0, 0.5, 0). Both edges of the gap belong to the majority spin. Here k is in the reciprocal axes of the conventional cell."]}, "run_times": {"relaxation_and_ground_state": ["The learned potential PET-OMat, first guess at the structure, which DFT may not use (10 atoms): 12 s on 4 vCPUs (AMD EPYC).", "r²SCAN+U single point, 12 runs (10 atoms): from 44 s (48 k-points, spin-polarised, light settings) to 11 min (100 k-points, spin-polarised) on 4 vCPUs (Intel Xeon), summing to 39 min.", "r²SCAN+U single point, 32 runs (spin-polarised): from 19 s (20 atoms, 60 k-points, light settings) to 4.4 min (10 atoms, 384 k-points) on 16 vCPUs, summing to 27 min.", "r²SCAN+U search for the lowest filling of the orbitals, 2 runs (10 atoms, 3×3×3 k-mesh, spin-polarised, light settings): 57 s to 7.9 min each on 4 vCPUs (Intel Xeon).", "r²SCAN+U relaxation, 4 runs (10 atoms, spin-polarised): from 2.8 min (7×7×7 k-mesh, 2 steps) to 17 min (180 k-points, 19 steps) on 16 vCPUs (Intel Xeon), summing to 34 min.", "r²SCAN+U single point with band energies, 3 runs (10 atoms, 7×7×7 k-mesh, spin-polarised): from 85 s (bands at 33 k-points) to 1.9 min (bands at 30 k-points) on 16 vCPUs (Intel Xeon), summing to 5.0 min.", "r²SCAN+U single point with band energies (10 atoms, 48 k-points, bands at 19 k-points, spin-polarised): 54 s on 4 vCPUs (Intel Xeon).", "r²SCAN+U+SOC single point with band energies (10 atoms, 48 k-points, bands at 19 k-points): 95 s on 16 vCPUs (Intel Xeon).", "Together these used 21 vCPU-hours."]}}